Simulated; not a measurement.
{"material": "amorphous Ti₀.₉Sc₀.₁O₁.₉₅ on monolayer MoTe₂", "family": "amorphous insulators on monolayer channels", "design": {"channel": "MoTe2", "host": "Ti", "guest": "Sc", "share": 0.1, "nitrogen": 0}, "what": "one periodic stack of amorphous Ti₀.₉Sc₀.₁O₁.₉₅ and monolayer MoTe₂, with two interfaces", "formula": "Mo12Sc4Ti40H8O90Te24", "method": "A stack is periodic, with one perfect trigonal prismatic sheet of 12 formula units between the two faces of a film of the insulator. The film was melted and quenched alone by the learned potential PET-MAD, with every mass set to 25 u, and four hydrogens on each face, which extra anions balance (two H₂O in an oxide). Restraints kept it within 21 Å, the anions apart, and each hydrogen on an anion near its face. That potential, with D3's dispersion, laid the sheet on the film and set the stack's height. Then r²SCAN+rVV10 relaxed its atoms for up to about eight steps at Γ, and r²SCAN at one other k-point lined up the sheet and the film's middle by the potentials at their atoms. The insulator's edges are medians over 6 cells of the glass alone, which PET-MAD quenched and r²SCAN relaxed. They are from PBE0 with 1/ε∞ of exact exchange, in one snapshot of PET-MAD's zero-point and 300 K vibrations. The sheet is cut from the 2H crystal, as r²SCAN+rVV10 relaxes that. Its edges are the free sheet's in HSE06, each moved as spin–orbit coupling moves r²SCAN's. The code is our DFT code, but for the crystal, the spin–orbit shifts and the glass's ε∞, which are VASP's.", "check_against_measurements": {"summary": "This method failed its check, against 20 barriers for holes by photoemission on MoS₂ and WS₂ of one or more layers. A change of insulator was 1.31 eV off (root mean square), where 0.5 was allowed and predicting no change gives 1.28. The values were 1.0 eV off, and the worst, one each of TiO₂ and ZnO, 2.5 eV. Three changes of channel on silica were 0.95 eV off, against 0.57. Six conduction edges by internal photoemission were from 0.4 eV too low to 1.4 eV too high. These figures are from before hydrogen was tethered to the anions in the melt. The channel's gap, which the barrier for electrons subtracts, is unchecked, as are the density, the permittivity and the bonds.", "properties": {}}, "caveats": ["The barriers rest on the dipoles of the film's faces, which the potential and the assumed amount of hydrogen set, and the standard errors leave that out. The potential feels no long-range field, and nothing keeps a film unpolarised. So a stack's barriers are for the film's middle, between faces whose own can differ by 2 eV. An insulator that is grown on a sheet may meet it quite differently, and its screening of the sheet's gap isn't included.", "A stack has a gap if r²SCAN gives it over 0.3 eV at its one k-point. The others are averaged in, and the mean is unsound if they are the majority.", "By our own rule, a cell is partly crystallised if its cations' strongest Bragg peak is over half a perfect crystal's. Glassy ones have 0.15 to 0.4 of it, and some lie between.", "The hybrid's gaps of these glasses can miss those of real films by about 2 eV either way. Silica's is 9.9 eV against a measured 8.9 (Afanas'ev and Stesmans, 2000).", "The quick quench leaves defects in some films, such as molecules of water, or silicon with under four anions."], "this_stack": {"electron_barrier_ev": 0.002, "hole_barrier_ev": 3.392, "r2scan_gap_at_one_k_point_ev": 0.726}, "mean_of_all_stacks": {"electron_barrier_ev": -0.042, "hole_barrier_ev": 3.437, "percent_with_a_gap": 100.0}, "partly_crystallised": false, "strongest_bragg_peak_of_the_cations": 0.336, "closest_pair_across_without_hydrogen": {"atoms": "Te–O", "angstrom": 3.11}, "hydrogens_on_no_anion": 0, "quench_ps": 15.0, "structure_from_learned_potential": {"lattice_angstrom": [[12.271, 0.0, 0.0], [-6.135, 10.627, 0.0], [0.0, 0.0, 21.905]], "sites_fractional": [["Mo", 0.185, 0.6853, 0.0706], ["Te", 0.8504, 0.3498, 0.9897], ["Te", 0.8503, 0.3492, 0.1537], ["Mo", 0.3511, 0.0183, 0.07], ["Te", 0.0173, 0.6832, 0.9892], ["Te", 0.0189, 0.6843, 0.1537], ["Mo", 0.1856, 0.1834, 0.0719], ["Te", 0.8505, 0.8495, 0.9887], ["Te", 0.8514, 0.8499, 0.1536], ["Mo", 0.3521, 0.5173, 0.0715], ["Te", 0.0189, 0.1822, 0.9903], ["Te", 0.0178, 0.1831, 0.1534], ["Mo", 0.5182, 0.8501, 0.0697], ["Te", 0.1852, 0.517, 0.9898], ["Te", 0.1833, 0.5175, 0.1514], ["Mo", 0.5183, 0.3523, 0.0715], ["Te", 0.1835, 0.0169, 0.9887], ["Te", 0.1849, 0.0161, 0.1535], ["Mo", 0.6844, 0.6843, 0.0716], ["Te", 0.3513, 0.3503, 0.9897], ["Te", 0.3521, 0.3508, 0.1537], ["Mo", 0.8519, 0.0157, 0.0711], ["Te", 0.5177, 0.6823, 0.9887], ["Te", 0.5176, 0.6852, 0.1536], ["Mo", 0.6842, 0.1836, 0.0711], ["Te", 0.3516, 0.851, 0.9879], ["Te", 0.3533, 0.853, 0.1509], ["Mo", 0.8515, 0.517, 0.0718], ["Te", 0.5182, 0.1863, 0.9894], ["Te", 0.5172, 0.1847, 0.1521], ["Mo", 0.0176, 0.8502, 0.0713], ["Te", 0.6853, 0.5179, 0.9893], ["Te", 0.6852, 0.518, 0.1538], ["Mo", 0.0165, 0.349, 0.0712], ["Te", 0.6854, 0.0171, 0.9886], ["Te", 0.6854, 0.0159, 0.1515], ["O", 0.5809, 0.0704, 0.2662], ["O", 0.2362, 0.4136, 0.2838], ["O", 0.1393, 0.0456, 0.3518], ["O", 0.5077, 0.1906, 0.3499], ["Ti", 0.0204, 0.1619, 0.5713], ["Ti", 0.2033, 0.5544, 0.3123], ["Ti", 0.7451, 0.2893, 0.733], ["O", 0.2947, 0.4652, 0.7207], ["O", 0.8449, 0.0777, 0.5884], ["Ti", 0.7121, 0.6657, 0.5926], ["O", 0.999, 0.3004, 0.5499], ["Ti", 0.444, 0.7506, 0.7603], ["O", 0.3568, 0.8492, 0.7723], ["O", 0.9977, 0.0937, 0.4847], ["Ti", 0.1691, 0.9955, 0.6072], ["O", 0.0536, 0.7351, 0.4221], ["Ti", 0.0156, 0.7053, 0.5817], ["Ti", 0.0148, 0.1482, 0.7251], ["O", 0.2458, 0.6925, 0.2676], ["O", 0.5344, 0.0648, 0.8677], ["Ti", 0.7979, 0.5144, 0.4773], ["O", 0.2927, 0.959, 0.3971], ["O", 0.6533, 0.39, 0.4444], ["Ti", 0.9337, 0.901, 0.5058], ["O", 0.5361, 0.0293, 0.4137], ["O", 0.1987, 0.2775, 0.5481], ["Ti", 0.5014, 0.5101, 0.4927], ["O", 0.2114, 0.6685, 0.3803], ["Ti", 0.3049, 0.6144, 0.4397], ["Sc", 0.8312, 0.0708, 0.4397], ["O", 0.2621, 0.3555, 0.8425], ["Ti", 0.3405, 0.2796, 0.5903], ["O", 0.3956, 0.9219, 0.6418], ["O", 0.7526, 0.3661, 0.5503], ["O", 0.1231, 0.1072, 0.7631], ["O", 0.7699, 0.7843, 0.6641], ["O", 0.6449, 0.3572, 0.7257], ["O", 0.9204, 0.6378, 0.6496], ["Ti", 0.9352, 0.6034, 0.7274], ["Ti", 0.6296, 0.1284, 0.3456], ["O", 0.3284, 0.5514, 0.3666], ["O", 0.401, 0.6308, 0.8168], ["Sc", 0.38, 0.5784, 0.6442], ["O", 0.3707, 0.2837, 0.3228], ["O", 0.5567, 0.1055, 0.7297], ["O", 0.35, 0.5175, 0.492], ["O", 0.7598, 0.1748, 0.4832], ["O", 0.326, 0.6945, 0.6953], ["O", 0.196, 0.9401, 0.6832], ["O", 0.8495, 0.0094, 0.7167], ["Ti", 0.9196, 0.3558, 0.375], ["O", 0.6126, 0.673, 0.4635], ["O", 0.7315, 0.8347, 0.5607], ["Ti", 0.7473, 0.938, 0.7891], ["O", 0.4437, 0.3469, 0.519], ["O", 0.9404, 0.2306, 0.3956], ["O", 0.0998, 0.7043, 0.7432], ["O", 0.2468, 0.1542, 0.6488], ["O", 0.6481, 0.9362, 0.4816], ["O", 0.4567, 0.7584, 0.4471], ["O", 0.1238, 0.8138, 0.3096], ["O", 0.5382, 0.5069, 0.7623], ["O", 0.5098, 0.2866, 0.6179], ["O", 0.4472, 0.8543, 0.3299], ["O", 0.6734, 0.5611, 0.3356], ["O", 0.8933, 0.8012, 0.346], ["O", 0.5345, 0.6954, 0.709], ["Ti", 0.5627, 0.0356, 0.6533], ["O", 0.76, 0.2142, 0.6654], ["O", 0.1842, 0.28, 0.4036], ["Ti", 0.5261, 0.3856, 0.6958], ["O", 0.0372, 0.4524, 0.3164], ["O", 0.4399, 0.7554, 0.5706], ["O", 0.5411, 0.6222, 0.5718], ["O", 0.1721, 0.7175, 0.6214], ["O", 0.2299, 0.6985, 0.4991], ["O", 0.6381, 0.7821, 0.3573], ["O", 0.29, 0.0965, 0.5476], ["Ti", 0.3182, 0.7976, 0.5651], ["O", 0.4013, 0.4153, 0.6359], ["Ti", 0.5653, 0.8727, 0.3838], ["Ti", 0.053, 0.8559, 0.3706], ["O", 0.6135, 0.1019, 0.5779], ["O", 0.9721, 0.5871, 0.5246], ["Ti", 0.5937, 0.0585, 0.4927], ["O", 0.5881, 0.9071, 0.7861], ["Ti", 0.7446, 0.7326, 0.3908], ["Ti", 0.2607, 0.1056, 0.733], ["Ti", 0.2441, 0.7917, 0.6973], ["Ti", 0.1708, 0.417, 0.5303], ["O", 0.7119, 0.0305, 0.3625], ["Ti", 0.3313, 0.1006, 0.3477], ["Ti", 0.666, 0.6649, 0.7291], ["O", 0.0623, 0.2083, 0.6522], ["O", 0.4629, 0.449, 0.4093], ["O", 0.3302, 0.0521, 0.7922], ["Ti", 0.7669, 0.9316, 0.6354], ["Ti", 0.9022, 0.2301, 0.8329], ["O", 0.765, 0.2397, 0.8126], ["Ti", 0.1426, 0.1176, 0.4268], ["O", 0.8929, 0.4422, 0.7341], ["Ti", 0.3712, 0.4747, 0.7865], ["O", 0.1415, 0.8623, 0.5574], ["O", 0.3987, 0.9396, 0.516], ["O", 0.67, 0.5203, 0.5383], ["O", 0.8197, 0.6423, 0.7673], ["O", 0.9945, 0.264, 0.7655], ["O", 0.732, 0.7872, 0.7945], ["O", 0.3876, 0.271, 0.739], ["Ti", 0.5899, 0.3261, 0.543], ["Sc", 0.5615, 0.379, 0.3681], ["O", 0.3072, 0.1578, 0.4322], ["Ti", 0.5709, 0.7697, 0.5171], ["Sc", 0.8099, 0.2413, 0.574], ["Ti", 0.2754, 0.8204, 0.3252], ["Ti", 0.3159, 0.3821, 0.3591], ["O", 0.9125, 0.4747, 0.4269], ["Ti", 0.0744, 0.6157, 0.4525], ["O", 0.6542, 0.5566, 0.6613], ["O", 0.8078, 0.6446, 0.4406], ["O", 0.025, 0.348, 0.8821], ["O", 0.6261, 0.928, 0.6564], ["O", 0.8446, 0.0597, 0.8448], ["O", 0.5132, 0.173, 0.4938], ["O", 0.132, 0.4821, 0.4587], ["O", 0.8863, 0.7509, 0.554], ["Ti", 0.4552, 0.0165, 0.794], ["Ti", 0.3512, 0.0499, 0.4821], ["O", 0.0196, 0.9969, 0.5852], ["O", 0.3397, 0.9957, 0.2817], ["O", 0.8272, 0.8854, 0.4434], ["O", 0.2229, 0.5118, 0.5936], ["O", 0.0668, 0.9396, 0.4555], ["O", 0.7624, 0.2851, 0.3407], ["H", 0.1728, 0.3417, 0.2618], ["H", 0.7462, 0.5847, 0.3103], ["H", 0.5573, 0.9822, 0.2663], ["H", 0.4292, 0.0342, 0.2695], ["H", 0.1098, 0.3685, 0.8698], ["H", 0.8415, 0.6989, 0.8016], ["H", 0.6225, 0.1284, 0.8619], ["H", 0.2185, 0.268, 0.8305]]}, "structure_after_r2scan": {"lattice_angstrom": [[12.271, 0.0, 0.0], [-6.135, 10.627, 0.0], [0.0, 0.0, 21.905]], "sites_fractional": [["Mo", 0.2059, 0.7023, 0.0699], ["Te", 0.8704, 0.3668, 0.9887], ["Te", 0.8727, 0.3666, 0.1532], ["Mo", 0.3751, 0.0359, 0.0695], ["Te", 0.0397, 0.7004, 0.9875], ["Te", 0.0411, 0.7017, 0.1533], ["Mo", 0.2092, 0.2027, 0.0702], ["Te", 0.8737, 0.867, 0.9871], ["Te", 0.8746, 0.8673, 0.1532], ["Mo", 0.376, 0.5344, 0.0698], ["Te", 0.0419, 0.199, 0.9883], ["Te", 0.0413, 0.2004, 0.1523], ["Mo", 0.5391, 0.8651, 0.0687], ["Te", 0.2062, 0.5334, 0.9887], ["Te", 0.2046, 0.5319, 0.1491], ["Mo", 0.5406, 0.3694, 0.0708], ["Te", 0.2071, 0.0345, 0.9879], ["Te", 0.2071, 0.0342, 0.1517], ["Mo", 0.7074, 0.7035, 0.0704], ["Te", 0.3758, 0.3684, 0.9876], ["Te", 0.3752, 0.3689, 0.1528], ["Mo", 0.8766, 0.0328, 0.07], ["Te", 0.5408, 0.7002, 0.9866], ["Te", 0.5397, 0.7014, 0.1526], ["Mo", 0.7052, 0.2022, 0.071], ["Te", 0.3725, 0.8674, 0.987], ["Te", 0.375, 0.8686, 0.1503], ["Mo", 0.8756, 0.5352, 0.0709], ["Te", 0.5408, 0.2047, 0.9884], ["Te", 0.5392, 0.2032, 0.1526], ["Mo", 0.0389, 0.8661, 0.07], ["Te", 0.7084, 0.5361, 0.9889], ["Te", 0.7085, 0.5366, 0.1525], ["Mo", 0.0364, 0.3635, 0.0695], ["Te", 0.7085, 0.0357, 0.9888], ["Te", 0.7081, 0.0324, 0.15], ["O", 0.5761, 0.0698, 0.2684], ["O", 0.2287, 0.404, 0.2816], ["O", 0.1345, 0.0418, 0.3534], ["O", 0.5018, 0.1855, 0.3535], ["Ti", 0.0139, 0.1573, 0.572], ["Ti", 0.1963, 0.545, 0.308], ["Ti", 0.7402, 0.2842, 0.7341], ["O", 0.29, 0.4646, 0.7221], ["O", 0.8379, 0.0728, 0.5873], ["Ti", 0.7034, 0.6575, 0.5928], ["O", 0.993, 0.2967, 0.5512], ["Ti", 0.4441, 0.7524, 0.76], ["O", 0.3541, 0.8484, 0.7708], ["O", 0.9912, 0.0898, 0.4856], ["Ti", 0.1638, 0.9918, 0.6079], ["O", 0.0492, 0.7331, 0.4234], ["Ti", 0.0091, 0.7008, 0.5832], ["Ti", 0.0062, 0.1435, 0.7268], ["O", 0.2392, 0.6891, 0.2662], ["O", 0.528, 0.0612, 0.8672], ["Ti", 0.7911, 0.5101, 0.4784], ["O", 0.2862, 0.9589, 0.4009], ["O", 0.6442, 0.3891, 0.4451], ["Ti", 0.9277, 0.8957, 0.5067], ["O", 0.5278, 0.0212, 0.4152], ["O", 0.1933, 0.274, 0.5483], ["Ti", 0.4888, 0.5022, 0.4882], ["O", 0.2025, 0.6605, 0.3787], ["Ti", 0.295, 0.6101, 0.4369], ["Sc", 0.8238, 0.0663, 0.4413], ["O", 0.2594, 0.3567, 0.8421], ["Ti", 0.3341, 0.2755, 0.5918], ["O", 0.39, 0.9161, 0.6412], ["O", 0.7462, 0.3591, 0.5499], ["O", 0.1159, 0.1037, 0.7637], ["O", 0.7621, 0.7783, 0.6646], ["O", 0.6416, 0.3541, 0.7263], ["O", 0.9123, 0.6265, 0.6499], ["Ti", 0.9297, 0.5962, 0.728], ["Ti", 0.6241, 0.1233, 0.3479], ["O", 0.3175, 0.5428, 0.3647], ["O", 0.3984, 0.6356, 0.8176], ["Sc", 0.3758, 0.5743, 0.6452], ["O", 0.3635, 0.2741, 0.3232], ["O", 0.5465, 0.1012, 0.73], ["O", 0.3419, 0.5112, 0.49], ["O", 0.7509, 0.1676, 0.4847], ["O", 0.3231, 0.6924, 0.6949], ["O", 0.1923, 0.9364, 0.684], ["O", 0.8427, 0.0025, 0.7157], ["Ti", 0.9129, 0.3529, 0.3748], ["O", 0.6073, 0.6663, 0.4646], ["O", 0.7252, 0.8279, 0.5608], ["Ti", 0.7474, 0.9349, 0.7895], ["O", 0.4402, 0.3465, 0.5209], ["O", 0.9329, 0.2294, 0.3987], ["O", 0.0942, 0.6985, 0.7437], ["O", 0.2402, 0.1496, 0.6498], ["O", 0.6408, 0.93, 0.4829], ["O", 0.4508, 0.749, 0.4477], ["O", 0.1194, 0.8115, 0.3113], ["O", 0.5302, 0.5012, 0.7625], ["O", 0.503, 0.2813, 0.6186], ["O", 0.4399, 0.8457, 0.3321], ["O", 0.6671, 0.5579, 0.3369], ["O", 0.8895, 0.8004, 0.3477], ["O", 0.5291, 0.6899, 0.7091], ["Ti", 0.5563, 0.0305, 0.6546], ["O", 0.7527, 0.2064, 0.6667], ["O", 0.1763, 0.2745, 0.402], ["Ti", 0.5199, 0.3804, 0.6973], ["O", 0.0317, 0.446, 0.3155], ["O", 0.4339, 0.7506, 0.5709], ["O", 0.5336, 0.6152, 0.5724], ["O", 0.1666, 0.7128, 0.6217], ["O", 0.2251, 0.695, 0.4984], ["O", 0.6333, 0.7773, 0.3586], ["O", 0.2839, 0.0943, 0.549], ["Ti", 0.3116, 0.793, 0.5658], ["O", 0.3951, 0.4098, 0.6386], ["Ti", 0.5586, 0.8658, 0.3847], ["Ti", 0.0498, 0.8545, 0.3714], ["O", 0.6056, 0.0968, 0.5793], ["O", 0.9669, 0.5837, 0.5255], ["Ti", 0.5846, 0.0503, 0.4941], ["O", 0.5895, 0.9068, 0.785], ["Ti", 0.7408, 0.7281, 0.3907], ["Ti", 0.252, 0.0986, 0.7342], ["Ti", 0.239, 0.7863, 0.6985], ["Ti", 0.1647, 0.413, 0.5306], ["O", 0.7058, 0.0259, 0.3643], ["Ti", 0.3265, 0.0957, 0.3484], ["Ti", 0.6614, 0.6601, 0.7298], ["O", 0.0551, 0.1998, 0.653], ["O", 0.4535, 0.4426, 0.4072], ["O", 0.3168, 0.044, 0.7951], ["Ti", 0.7606, 0.9256, 0.635], ["Ti", 0.9021, 0.2304, 0.8328], ["O", 0.7596, 0.2316, 0.8122], ["Ti", 0.1374, 0.1143, 0.4282], ["O", 0.8896, 0.436, 0.7348], ["Ti", 0.3681, 0.479, 0.7882], ["O", 0.1372, 0.8586, 0.5586], ["O", 0.3916, 0.9352, 0.5168], ["O", 0.6708, 0.5162, 0.5412], ["O", 0.8134, 0.6351, 0.7667], ["O", 0.9894, 0.2647, 0.7633], ["O", 0.7285, 0.7817, 0.7942], ["O", 0.3837, 0.2608, 0.7388], ["Ti", 0.5835, 0.3206, 0.5438], ["Sc", 0.5556, 0.3737, 0.3668], ["O", 0.3018, 0.1575, 0.4349], ["Ti", 0.5634, 0.7621, 0.5178], ["Sc", 0.8028, 0.235, 0.575], ["Ti", 0.2691, 0.8114, 0.3216], ["Ti", 0.3057, 0.3734, 0.3556], ["O", 0.9077, 0.4717, 0.4273], ["Ti", 0.0686, 0.6126, 0.4531], ["O", 0.6485, 0.5509, 0.6622], ["O", 0.8036, 0.6422, 0.4424], ["O", 0.0243, 0.3548, 0.8786], ["O", 0.6195, 0.9218, 0.6556], ["O", 0.8545, 0.061, 0.8407], ["O", 0.5076, 0.1687, 0.4944], ["O", 0.126, 0.4785, 0.4594], ["O", 0.8824, 0.7475, 0.5561], ["Ti", 0.4461, 0.0153, 0.795], ["Ti", 0.3439, 0.0463, 0.4825], ["O", 0.0139, 0.9929, 0.5852], ["O", 0.3371, 0.9903, 0.285], ["O", 0.8211, 0.8809, 0.445], ["O", 0.2194, 0.5095, 0.593], ["O", 0.0621, 0.9369, 0.457], ["O", 0.7544, 0.2827, 0.3436], ["H", 0.1704, 0.3355, 0.2556], ["H", 0.7153, 0.5809, 0.2995], ["H", 0.573, 0.9911, 0.2592], ["H", 0.426, 0.0253, 0.2712], ["H", 0.1101, 0.3743, 0.869], ["H", 0.8365, 0.6888, 0.8023], ["H", 0.6176, 0.1212, 0.8615], ["H", 0.2171, 0.2683, 0.8317]]}, "definitions": "The barrier for holes is the channel's valence edge less the insulator's, and that for electrons is the insulator's conduction edge less the channel's. By our own rule, the glass's valence edge passes over one filled level for every 20 anions, which in oxides usually puts it 0.2 to 0.7 eV under the highest, and with nitrogen can put it further. Its conduction edge passes over up to as many empty levels that are spread over fewer than ten atoms.", "run_times": ["r²SCAN and HSE06 on the channel in our DFT code, 2 runs (3 to 12 atoms): 17 to 235 s each on 16 vCPUs (AMD EPYC, Intel Xeon).", "melt, quench and vibrations of the glass with PET-MAD, 6 runs (106 atoms): 1,578 to 1,669 s each on 4 vCPUs (AMD EPYC).", "r²SCAN relaxation of the glass in our DFT code, 6 runs (106 atoms): 140 to 824 s each on 16 vCPUs (AMD EPYC, Intel Xeon).", "levels of the glass in our DFT code, once with HSE06 and twice with dielectric-dependent PBE0, 6 runs (106 atoms): 296 to 1,146 s each on 16 vCPUs (AMD EPYC, Intel Xeon).", "melt and quench of the film with PET-MAD, 16 runs (142 atoms): 2,357 to 2,629 s each on 4 vCPUs (AMD EPYC).", "relaxation of the sheet on the film with PET-MAD and D3, 16 runs (178 atoms): 310 to 706 s each on 4 vCPUs (AMD EPYC, Intel Xeon).", "r²SCAN+rVV10 relaxation of the stack in our DFT code, 16 runs (178 atoms): 113 to 426 s each on 16 vCPUs (AMD EPYC, Intel Xeon)."]}